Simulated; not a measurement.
{"material": "PtGa₂ on 4H-SiC(0001)", "family": "contacts to silicon carbide", "design": {"semiconductor": "4H-SiC", "face": "(0001)", "contact": "PtGa2"}, "name": "PtGa₂ on 4H-SiC(0001)", "semiconductor": "4H-SiC", "semiconductor_face": "(0001)", "contact": "PtGa2", "contact_structure": "fluorite type", "contact_space_group": "Fm-3m", "spin": "none, so any magnetic order is left out", "terminating_element": null, "segregated_element": null, "method": "Periodic cells of alternating semiconductor and contact, each with two interfaces and its own orientation of the contact, which takes the strain. The learned potential PET-MAD chose each cell's endings and arrangement. Our DFT code then relaxed all but the semiconductor's middle in r²SCAN (PAW, 480 eV). A barrier joins r²SCAN's Fermi level to the bulk's HSE06 band edges through the electrostatic potential in that middle, with spin–orbit coupling in the valence edge. It is the named face's, and the interface energy is the mean of that face's and the opposite one's. The interface energy is against the bulk semiconductor and the strained contact, whose strain energy is the learned potential's, at the chemical potentials given, which are in the middle of any range that is left free, and against the pure element for any added atoms. That with no reservoir has each cell at the potentials that favour it least, of those that the two crystals allow. A relaxation has settled once its forces are under 0.12 eV/Å and the next step promises under 0.03 eV, or once they are under 0.35 eV/Å and two steps have gained under 0.03 eV.", "check_against_measurements": {"summary": "This method failed its comparison with measurements on such contacts. Against 8 published barriers of cleanly laid or reacted contacts on bare 6H-SiC, it was 0.39 eV off (root mean square), and 0.18 eV too high on average. Seven more, on oxygen-covered 3C-SiC, were 0.71 eV too low. Over all 15, the difference between two contacts was 0.51 eV off, which is worse than the 0.41 eV of predicting none, and had the right sign in only 12 of 23 pairs that differ by 0.2 eV or more. Most compounds, and interface energies, are unchecked. The calculated gaps are 0.11 to 0.14 eV under the measured ones in Hara's thesis (Kyoto University). So these values are this method's, and aren't known to be a real contact's.", "properties": {}}, "notes": ["with one cell, the barrier is that of the arrangement found, and another search could give a different one", "on this polar face the barrier is rough, as the potential's slope in the semiconductor's middle is followed in a straight line to the face", "every interface is clean and at 0 K; the search lets the outer 3 to 4 Å of each crystal mix, which for a reactive metal can take up most or all of the contact, as that may be only 11 Å thick", "the search is short and can miss the lowest arrangement, and the barriers have no image lowering or band bending", "the k-mesh is shifted to leave out the zone's centre, so states at a band's very edge aren't sampled; a negative barrier means that the Fermi level lies in the band, and its size is rough", "VASP supplied the band edges' small steps from the k-mesh to the true extrema, and the spin–orbit shift", "the search could add or remove outer atoms, so the element that meets the contact needn't be the one that usually ends this face"], "electron_barrier_eV": 1.59, "hole_barrier_eV": 1.55, "hse06_band_gap_eV": 3.14, "interface_energy_J_per_m2": 1.68, "interface_energy_with_no_reservoir_J_per_m2": 2.61, "values_are": "means over the cells", "cells_without_a_result": 0, "barrier_standard_error_eV": 0.27, "barrier_standard_error_is": "from the 0.27 eV by which such a contact's cells usually scatter", "chemical_potentials_against_the_elements_eV": {"Si": -0.36, "C": -0.36, "Pt": -0.95, "Ga": -0.47}, "cells": [{"contact_face": "(111)", "contact_strains_percent": [-3.0, -3.0], "area_angstrom2": 57.4, "formula": "C55Ga32Pt20Si63", "electron_barrier_eV": 1.59, "hole_barrier_eV": 1.55, "interface_energy_J_per_m2": 1.68, "rough_electron_barrier_at_the_opposite_face_eV": 1.39, "k_mesh": [4, 4, 1], "largest_force_eV_per_angstrom": 0.07, "relaxation_settled": true, "thickest_mixed_layer_angstrom": 0.0, "contact_atoms": 52, "contact_atoms_over_3.6_angstrom_from_the_semiconductors": 36, "structure_from_the_learned_potential": {"lattice_angstrom": [[-1.538, 7.991, 0.0], [-6.152, -5.327, 0.0], [2.062, 1.763, 38.022]], "species": ["Ga", "Ga", "Ga", "Ga", "Ga", "Ga", "Ga", "Ga", "Pt", "Pt", "Pt", "Pt", "Si", "Si", "Si", "Si", "Si", "Si", "Si", "C", "C", "C", "C", "C", "C", "C", "Si", "Si", "Si", "Si", "Si", "Si", "Si", "C", "C", "C", "C", "C", "C", "C", "Si", "Si", "Si", "Si", "Si", "Si", "Si", "C", "C", "C", "C", "C", "C", "C", "Si", "Si", "Si", "Si", "Si", "Si", "Si", "C", "C", "C", "C", "C", "C", "C", "Si", "Si", "Si", "Si", "Si", "Si", "Si", "C", "C", "C", "C", "C", "C", "C", "Si", "Si", "Si", "Si", "Si", "Si", "Si", "C", "C", "C", "C", "C", "C", "C", "Si", "Si", "Si", "Si", "Si", "Si", "Si", "C", "C", "C", "C", "C", "C", "C", "Si", "Si", "Si", "Si", "Si", "Si", "Si", "C", "C", "C", "C", "C", "C", "Si", "Si", "Si", "Si", "Si", "Si", "Si", "Pt", "Pt", "Pt", "Pt", "Ga", "Ga", "Ga", "Ga", "Ga", "Ga", "Ga", "Ga", "Pt", "Pt", "Pt", "Pt", "Ga", "Ga", "Ga", "Ga", "Ga", "Ga", "Ga", "Ga", "Pt", "Pt", "Pt", "Pt", "Ga", "Ga", "Ga", "Ga", "Ga", "Ga", "Ga", "Ga", "Pt", "Pt", "Pt", "Pt"], "cartesian_positions_angstrom": [[-3.095, 5.326, -14.002], [-6.119, 2.81, -13.902], [-5.548, -1.322, -13.859], [-2.253, 1.2, -13.852], [-2.11, 7.315, -12.439], [-1.868, 3.476, -12.421], [-3.769, -2.799, -12.423], [-4.683, 0.926, -12.258], [-3.089, 5.328, -11.216], [-6.322, 3.155, -11.192], [-5.762, -1.734, -11.173], [-1.754, 1.228, -11.167], [-4.439, 3.948, -9.835], [-2.046, -0.797, -9.834], [-1.222, 4.837, -9.828], [-6.134, -3.557, -9.737], [-3.422, 1.785, -9.646], [-4.428, -0.596, -9.65], [-5.996, 1.459, -9.638], [-4.615, 4.41, -7.955], [-1.561, -0.877, -7.954], [-1.519, 4.45, -7.95], [-6.149, -3.554, -7.877], [-4.626, -0.874, -7.802], [-3.084, 1.756, -7.8], [-6.133, 1.776, -7.796], [-3.079, -1.797, -7.283], [-3.06, 3.557, -7.28], [-1.555, 6.225, -7.279], [-1.546, 0.872, -7.249], [-6.16, -1.763, -7.25], [-6.134, 3.55, -7.246], [-4.613, 0.886, -7.141], [-1.531, 0.88, -5.355], [-3.068, 3.56, -5.371], [-6.161, -1.778, -5.356], [-1.55, 6.217, -5.371], [-3.072, -1.788, -5.373], [-4.613, 0.887, -5.288], [-6.147, 3.56, -5.353], [-6.151, -3.552, -4.722], [-1.541, 4.445, -4.726], [-4.612, -0.9, -4.718], [-6.162, 1.779, -4.718], [-1.542, -0.895, -4.727], [-3.067, 1.781, -4.718], [-4.606, 4.439, -4.726], [-6.152, -3.552, -2.836], [-1.538, 4.44, -2.836], [-4.614, -0.888, -2.836], [-6.152, 1.776, -2.836], [-1.538, -0.888, -2.836], [-3.076, 1.776, -2.836], [-4.614, 4.44, -2.836], [-4.614, -2.664, -2.205], [-6.152, 0.0, -2.205], [-3.076, 0.0, -2.205], [-4.614, 2.664, -2.205], [0.0, 0.0, -2.205], [-1.538, 2.664, -2.205], [-3.076, 5.327, -2.205], [-4.614, -2.664, -0.312], [-6.152, 0.0, -0.312], [-3.076, 0.0, -0.312], [-4.614, 2.664, -0.312], [0.0, 0.0, -0.312], [-1.538, 2.664, -0.312], [-3.076, 5.327, -0.312], [-6.152, -3.552, 0.312], [-1.538, 4.44, 0.312], [-4.614, -0.888, 0.312], [-6.152, 1.776, 0.312], [-1.538, -0.888, 0.312], [-3.076, 1.776, 0.312], [-4.614, 4.44, 0.312], [-6.152, -3.552, 2.199], [-1.538, 4.44, 2.199], [-4.614, -0.888, 2.199], [-6.152, 1.776, 2.199], [-1.538, -0.888, 2.199], [-3.076, 1.776, 2.199], [-4.614, 4.44, 2.199], [-1.538, 0.888, 2.83], [-3.076, 3.552, 2.83], [-6.152, -1.776, 2.83], [-1.538, 6.215, 2.83], [-3.076, -1.776, 2.83], [-4.614, 0.888, 2.83], [-6.152, 3.552, 2.83], [-1.544, 0.884, 4.728], [-3.066, 3.559, 4.732], [-6.156, -1.776, 4.725], [-1.539, 6.217, 4.736], [-3.066, -1.78, 4.712], [-4.615, 0.899, 4.718], [-6.151, 3.55, 4.734], [-6.16, -3.558, 5.346], [-1.532, 4.449, 5.375], [-4.606, -0.883, 5.301], [-6.156, 1.772, 5.364], [-1.541, -0.893, 5.363], [-3.077, 1.785, 5.351], [-4.606, 4.441, 5.351], [-4.58, -0.887, 7.149], [-6.169, -3.565, 7.232], [-4.607, 4.443, 7.245], [-3.084, 1.799, 7.243], [-1.547, -0.897, 7.266], [-6.163, 1.762, 7.271], [-1.527, 4.46, 7.298], [-4.627, -2.648, 7.787], [-3.084, 0.021, 7.848], [-4.643, 2.67, 7.874], [-6.076, -0.03, 7.894], [-1.538, 2.681, 7.88], [-1.556, 7.976, 7.902], [-3.085, 5.33, 7.943], [-4.729, -2.535, 9.644], [-3.214, 0.074, 9.751], [-4.711, 2.723, 9.755], [-1.566, 2.711, 9.777], [-0.114, 0.008, 9.799], [-3.185, 5.353, 9.882], [-4.964, -0.671, 10.021], [-6.154, -3.513, 10.376], [-3.15, 1.865, 10.383], [-4.822, 4.513, 10.4], [-1.701, -0.841, 10.502], [-6.241, 2.146, 10.729], [-1.863, 4.309, 10.777], [-6.186, 0.059, 11.924], [-4.746, -3.957, 12.363], [-2.772, 2.871, 12.561], [-2.051, -0.689, 12.859], [-4.032, 0.777, 13.059], [-6.411, -2.23, 13.173], [-4.09, 4.88, 13.269], [-7.301, 1.935, 13.356], [-5.856, 0.002, 14.802], [-4.849, -3.938, 14.945], [-2.56, 2.687, 15.038], [-1.741, -1.348, 15.282], [-6.414, -2.186, 15.87], [-3.444, 0.412, 15.652], [-7.124, 1.846, 15.979], [-4.108, 4.422, 15.959], [-4.808, 2.162, 16.918], [-1.769, 4.913, 16.941], [-4.134, -1.762, 16.87], [-1.084, 0.935, 16.846], [-6.426, -2.191, 18.485], [-3.318, 0.406, 18.382], [-7.175, 1.803, 18.562], [-4.123, 4.396, 18.533], [-1.066, 0.936, 19.452], [-4.104, -1.775, 19.436], [-1.836, 4.888, 19.514], [-4.815, 2.138, 19.498], [-5.667, -0.051, 20.482], [-2.563, 2.678, 20.561], [-4.848, -4.028, 20.421], [-1.816, -1.282, 20.461], [-0.997, 0.97, 22.065], [-4.111, -1.793, 22.056], [-1.895, 4.89, 22.113], [-4.831, 2.132, 22.099], [-1.828, -1.211, 23.037], [-4.794, -4.047, 23.017], [-2.572, 2.663, 23.194], [-5.728, -0.087, 23.05]]}, "structure_relaxed_in_r2scan": {"lattice_angstrom": [[-1.538, 7.991, 0.0], [-6.152, -5.327, 0.0], [2.056, 1.819, 38.001]], "species": ["Ga", "Ga", "Ga", "Ga", "Ga", "Ga", "Ga", "Ga", "Pt", "Pt", "Pt", "Pt", "Si", "Si", "Si", "Si", "Si", "Si", "Si", "C", "C", "C", "C", "C", "C", "C", "Si", "Si", "Si", "Si", "Si", "Si", "Si", "C", "C", "C", "C", "C", "C", "C", "Si", "Si", "Si", "Si", "Si", "Si", "Si", "C", "C", "C", "C", "C", "C", "C", "Si", "Si", "Si", "Si", "Si", "Si", "Si", "C", "C", "C", "C", "C", "C", "C", "Si", "Si", "Si", "Si", "Si", "Si", "Si", "C", "C", "C", "C", "C", "C", "C", "Si", "Si", "Si", "Si", "Si", "Si", "Si", "C", "C", "C", "C", "C", "C", "C", "Si", "Si", "Si", "Si", "Si", "Si", "Si", "C", "C", "C", "C", "C", "C", "C", "Si", "Si", "Si", "Si", "Si", "Si", "Si", "C", "C", "C", "C", "C", "C", "Si", "Si", "Si", "Si", "Si", "Si", "Si", "Pt", "Pt", "Pt", "Pt", "Ga", "Ga", "Ga", "Ga", "Ga", "Ga", "Ga", "Ga", "Pt", "Pt", "Pt", "Pt", "Ga", "Ga", "Ga", "Ga", "Ga", "Ga", "Ga", "Ga", "Pt", "Pt", "Pt", "Pt", "Ga", "Ga", "Ga", "Ga", "Ga", "Ga", "Ga", "Ga", "Pt", "Pt", "Pt", "Pt"], "cartesian_positions_angstrom": [[-3.087, 5.358, -13.958], [-6.091, 2.802, -13.881], [-5.515, -1.273, -13.812], [-2.237, 1.238, -13.867], [-2.101, 7.376, -12.45], [-1.825, 3.52, -12.463], [-3.782, -2.813, -12.444], [-4.538, 1.097, -12.282], [-3.08, 5.364, -11.248], [-6.249, 3.154, -11.201], [-5.778, -1.733, -11.184], [-1.83, 1.244, -11.194], [-4.398, 3.963, -9.835], [-2.072, -0.781, -9.841], [-1.22, 4.847, -9.84], [-6.147, -3.587, -9.79], [-3.431, 1.779, -9.608], [-4.45, -0.61, -9.636], [-6.0, 1.464, -9.624], [-4.611, 4.412, -7.954], [-1.568, -0.877, -7.956], [-1.521, 4.451, -7.954], [-6.153, -3.559, -7.913], [-4.628, -0.875, -7.79], [-3.09, 1.753, -7.778], [-6.133, 1.771, -7.784], [-3.079, -1.796, -7.276], [-3.061, 3.558, -7.271], [-1.56, 6.222, -7.277], [-1.543, 0.871, -7.254], [-6.164, -1.772, -7.261], [-6.14, 3.551, -7.258], [-4.619, 0.882, -7.124], [-1.53, 0.879, -5.355], [-3.07, 3.558, -5.364], [-6.164, -1.782, -5.359], [-1.551, 6.216, -5.367], [-3.073, -1.788, -5.366], [-4.616, 0.884, -5.278], [-6.149, 3.561, -5.357], [-6.152, -3.554, -4.725], [-1.541, 4.442, -4.728], [-4.616, -0.904, -4.72], [-6.163, 1.781, -4.72], [-1.542, -0.894, -4.727], [-3.066, 1.779, -4.72], [-4.609, 4.438, -4.727], [-6.152, -3.552, -2.836], [-1.538, 4.44, -2.836], [-4.614, -0.888, -2.836], [-6.152, 1.776, -2.836], [-1.538, -0.888, -2.836], [-3.076, 1.776, -2.836], [-4.614, 4.44, -2.836], [-4.614, -2.664, -2.205], [-6.152, 0.0, -2.205], [-3.076, 0.0, -2.205], [-4.614, 2.664, -2.205], [0.0, 0.0, -2.205], [-1.538, 2.664, -2.205], [-3.076, 5.327, -2.205], [-4.614, -2.664, -0.312], [-6.152, 0.0, -0.312], [-3.076, 0.0, -0.312], [-4.614, 2.664, -0.312], [0.0, 0.0, -0.312], [-1.538, 2.664, -0.312], [-3.076, 5.327, -0.312], [-6.152, -3.552, 0.312], [-1.538, 4.44, 0.312], [-4.614, -0.888, 0.312], [-6.152, 1.776, 0.312], [-1.538, -0.888, 0.312], [-3.076, 1.776, 0.312], [-4.614, 4.44, 0.312], [-6.152, -3.552, 2.199], [-1.538, 4.44, 2.199], [-4.614, -0.888, 2.199], [-6.152, 1.776, 2.199], [-1.538, -0.888, 2.199], [-3.076, 1.776, 2.199], [-4.614, 4.44, 2.199], [-1.538, 0.888, 2.83], [-3.076, 3.552, 2.83], [-6.152, -1.776, 2.83], [-1.538, 6.215, 2.83], [-3.076, -1.776, 2.83], [-4.614, 0.888, 2.83], [-6.152, 3.552, 2.83], [-1.545, 0.877, 4.728], [-3.068, 3.552, 4.73], [-6.156, -1.782, 4.724], [-1.538, 6.21, 4.732], [-3.066, -1.788, 4.708], [-4.614, 0.893, 4.716], [-6.15, 3.544, 4.732], [-6.159, -3.564, 5.347], [-1.533, 4.442, 5.375], [-4.601, -0.892, 5.301], [-6.154, 1.765, 5.362], [-1.541, -0.902, 5.36], [-3.077, 1.779, 5.353], [-4.607, 4.434, 5.35], [-4.573, -0.901, 7.14], [-6.166, -3.577, 7.231], [-4.609, 4.43, 7.244], [-3.085, 1.789, 7.246], [-1.547, -0.908, 7.262], [-6.159, 1.75, 7.264], [-1.527, 4.445, 7.293], [-4.625, -2.657, 7.788], [-3.082, 0.009, 7.847], [-4.649, 2.659, 7.878], [-6.069, -0.047, 7.889], [-1.537, 2.669, 7.883], [-1.553, 7.959, 7.894], [-3.084, 5.314, 7.937], [-4.738, -2.536, 9.649], [-3.224, 0.064, 9.755], [-4.726, 2.712, 9.765], [-1.568, 2.694, 9.787], [-0.114, -0.016, 9.787], [-3.179, 5.334, 9.877], [-4.978, -0.678, 10.029], [-6.162, -3.533, 10.36], [-3.164, 1.857, 10.384], [-4.826, 4.514, 10.404], [-1.699, -0.858, 10.479], [-6.253, 2.145, 10.758], [-1.864, 4.292, 10.798], [-6.187, 0.039, 11.965], [-4.785, -3.94, 12.368], [-2.754, 2.818, 12.574], [-2.047, -0.769, 12.82], [-3.991, 0.711, 13.083], [-6.43, -2.228, 13.264], [-4.087, 4.824, 13.239], [-7.316, 1.928, 13.357], [-5.871, 0.027, 14.775], [-4.868, -3.918, 14.961], [-2.561, 2.659, 15.059], [-1.786, -1.318, 15.266], [-6.433, -2.188, 15.9], [-3.498, 0.407, 15.655], [-7.176, 1.851, 15.962], [-4.103, 4.413, 15.93], [-4.863, 2.157, 16.88], [-1.777, 4.913, 16.941], [-4.147, -1.774, 16.856], [-1.114, 0.933, 16.86], [-6.436, -2.143, 18.496], [-3.316, 0.471, 18.381], [-7.182, 1.838, 18.538], [-4.077, 4.465, 18.505], [-1.054, 0.958, 19.457], [-4.092, -1.748, 19.391], [-1.812, 4.932, 19.531], [-4.829, 2.222, 19.443], [-5.634, -0.02, 20.433], [-2.575, 2.696, 20.538], [-4.851, -3.998, 20.428], [-1.831, -1.279, 20.43], [-0.98, 1.044, 22.049], [-4.11, -1.71, 22.033], [-1.88, 4.968, 22.096], [-4.825, 2.239, 22.058], [-1.832, -1.132, 22.995], [-4.777, -3.951, 23.0], [-2.555, 2.724, 23.168], [-5.701, 0.011, 22.991]]}}], "notes_on_the_results": {"notes": ["the search could add or remove atoms at the chemical potentials given, as if from a reservoir, and the interface energy includes what that gained; had the two crystals been their only source, with pure elements left over, the same cells would give 2.61 J/m², or less if those elements reacted in turn"]}, "run_times": ["structure search with the learned potential PET-MAD (170 atoms): 865 s on 16 vCPUs (AMD EPYC).", "r²SCAN relaxation in our DFT code (170 atoms): 235 s on 16 vCPUs (AMD EPYC).", "r²SCAN single point in our DFT code (170 atoms): 636 s on 16 vCPUs (AMD EPYC)."]}